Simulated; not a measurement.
{"formula": "MgMnIr2", "space_group": "P4/mmm", "property": "relaxed structure and formation energy", "method": {"name": "r²SCAN", "program": "our DFT code", "known_error": "On magnetic metals in our tests, it missed measured formation enthalpies by 0.08 eV per atom and volumes by 2% on average. Its competing phases and elements may have used any of our builds. Put on one zero, their energies agreed within 0.13 meV per atom in nine of ten, but about one magnetic run in fifty ended in another state."}, "notes": ["A learned potential took the relaxation's first steps, and DFT finished it. No distortion of lower symmetry was looked for, except any that an order of spins or orbitals brings, so the crystal may be unstable against one.", "The values with spin–orbit coupling rest on a further run, with no atom moved and the spins started along c. All the others leave it out. In our tests on six compounds, our DFT code and VASP differed by 0.01 eV per atom on average in the coupling's effect on the formation energy.", "The hull is built from a list of measured and predicted phases of these elements, in the same method. Most of those were relaxed by a learned potential and then loosely by DFT, which in a few left the potential's cell as it was.", "In our tests the cohesive energies of 22 transition metals missed by 0.4 eV per atom on average, and a compound carries its elements' errors in proportion.", "The states at the Fermi level are averaged over about 0.1 eV.", "The formation energy is relative to hcp Mg, antiferromagnetic δ-Mn (lower in r²SCAN than its usual form) and fcc Ir.", "r²SCAN can give a metal moments that are too large, or that the real one lacks, and can choose the wrong order."], "values": {"formation_energy_eV_per_atom": -0.395, "energy_above_hull_meV_per_atom": 42, "cohesive_energy_eV_per_atom": 5.19, "band_gap_eV": 0.0, "states_at_fermi_level_per_eV_per_atom": 0.42, "unenhanced_sommerfeld_coefficient_mJ_per_K2_per_mol_of_atoms": 0.99, "density_g_per_cm3": 13.66, "volume_Å3_per_atom": 14.09, "magnetic_order": "antiferromagnetic", "kind_of_order_is_decided_in_this_method": true, "net_moment_μB_per_formula_unit": 0.0, "formation_energy_with_spin_orbit_eV_per_atom": -0.378, "band_gap_with_spin_orbit_eV": 0.0, "states_at_fermi_level_with_spin_orbit_per_eV_per_atom": 0.46, "dimensions_of_bonding": 3, "is_polar": false, "nearest_neighbours_Å": {"Mg–Ir": 2.64, "Mn–Ir": 2.64}, "neighbours": {"Mg": "8 Ir at 2.64 Å, 4 Mn at 3.04 Å and 2 Mg at 3.04 Å", "Mn": "8 Ir at 2.64 Å, 4 Mg at 3.04 Å and 2 Mn at 3.04 Å", "Ir": "4 Mg at 2.64 Å, 4 Mn at 2.64 Å and 6 Ir at 3.04 Å"}, "lowest_mixture_of_other_formulas": [{"formula": "MgIr", "space_group": "Cmce", "share_of_atoms": 0.5, "formation_energy_eV_per_atom": -0.401, "structure_is_from": "the Materials Project"}, {"formula": "MnIr", "space_group": "P4/mmm", "share_of_atoms": 0.5, "formation_energy_eV_per_atom": -0.471, "structure_is_by_analogy": true}], "energy_above_that_mixture_meV_per_atom": 42}, "structure": {"cell": {"a": 4.303, "c": 3.044}, "sites": [["Mg", "1a", 0, 0, 0], ["Mn", "1c", 0.5, 0.5, 0], ["Ir", "2e", 0, 0.5, 0.5]], "relaxed_in": "r²SCAN", "before_relaxation": {"source": "a calculated one from the Open Quantum Materials Database", "space_group": "P4/mmm", "cell": {"a": 4.293, "c": 3.071}, "sites": [["Mg", "1a", 0, 0, 0], ["Mn", "1c", 0.5, 0.5, 0], ["Ir", "2e", 0, 0.5, 0.5]]}}, "notes_on_the_results": {"notes": ["Another structure of this formula, one from the Materials Project in space group Fm-3m, lies 6 meV per atom above the crystal."]}, "run_times": {"relaxation_and_ground_state": ["The learned potential PET-OMat, first guess at the structure, which DFT may not use (4 atoms): 13 s on 4 vCPUs (AMD EPYC).", "Our DFT code, r²SCAN single point, 12 runs (spin-polarised): from 4 s (4 atoms, 160 k-points) to 25 s (16 atoms, 196 k-points, light settings) on 4 vCPUs (AMD EPYC), summing to 2.4 min.", "Our DFT code, r²SCAN single point, 3 runs (spin-polarised): from 9 s (16 atoms, 256 k-points, light settings) to 50 s (16 atoms, 1,024 k-points) on 16 vCPUs (AMD EPYC), summing to 81 s.", "Our DFT code, r²SCAN relaxation (4 atoms, 648 k-points, spin-polarised, 5 steps): 16 s on 4 vCPUs (Intel Xeon).", "Our DFT code, r²SCAN relaxation, 4 runs (spin-polarised, 5 steps): from 7 s (8 atoms, 360 k-points) to 26 s (16 atoms, 180 k-points) on 16 vCPUs (AMD EPYC), summing to 60 s.", "Our DFT code, r²SCAN single point with band energies (16 atoms, 1,024 k-points, bands at 168 k-points, spin-polarised): 69 s on 16 vCPUs (AMD EPYC).", "Our DFT code, r²SCAN single point with density of states (16 atoms, 105 k-points, 840-point k-mesh for the density of states, spin-polarised): 24 s on 16 vCPUs (AMD EPYC).", "Our DFT code, r²SCAN+SOC single point with density of states (16 atoms, 105 k-points, 840-point k-mesh for the density of states): 80 s on 16 vCPUs (AMD EPYC).", "Together these used 95 vCPU-minutes."]}}